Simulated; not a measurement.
{"formula": "Ga7AlAs8", "space_group": "F-43m", "property": "a dopant's or impurity's charge states, levels and formation energy", "of": {"defect": "W on Al's site"}, "series": ["Guests on Al's site in Ga7AlAs8 (F-43m)", "W on Al's site in different crystals"], "results": {"r²SCAN": {"method": {"name": "r²SCAN supercell at one k-point, searched from several starting structures in PBEsol, corrected for its size, and set against HSE06's band edges, with the energies of the states that are stable or nearly so from a larger supercell of 128 atoms at four k-points", "program": "VASP 6.6.1 for the supercells and the alignment of the band edges, and our DFT code for the host's permittivities, gap in HSE06 and competing phases, with our own scripts for the search, the relaxations and the size correction", "known_error": "As it's run here, against 33 measured levels of 4d and 5d metals on a site (21 in Si or Ge), this method was 0.18 eV off on average, or 14% of the gap (35% at worst), and mostly too high, where guessing mid-gap is 26% off. Any that it didn't find in the gap (5) count as at its edge. That passed our mark. The tests of the method as it's run here weren't blind: the calculation, and our rules for which values count, were refined after results on those cases had been seen, though nothing was fitted to them. Formation energies were checked only for 8 interstitial 3d metals in Si, and were 0.43 eV (16%) from measured ones on average, and mostly too low.", "formation_energies": "They are VASP's, all lowered by 0.06 eV, which is our DFT code's difference from it on single points at a charge of +1, each with its own elements. That is because VASP's PAW files here are lighter."}, "values": {"host_band_gap_in_HSE06_eV": 1.48, "stable_charges": [1, 0, -1], "transition_levels": [{"charges": "+1/0", "above_valence_band_eV": 0.95, "below_conduction_band_eV": 0.54}, {"charges": "0/-1", "above_valence_band_eV": 1.3, "below_conduction_band_eV": 0.19}], "formation_energy_with_fermi_level_at_valence_band_top_eV": {"+2": 2.12, "+1": 1.88, "0": 2.82, "-1": 4.12, "-2": 6.2}, "formation_energy_with_fermi_level_in_mid_gap_eV": 2.62, "growth_for_these_energies": {"favours_the_defect": "most", "chemical_potentials_from_elements_at_0_K_eV": {"W": 0.0, "Al": -1.09}, "in_equilibrium_with": ["elemental W", "solid W₂As₃ from the Materials Project", "solid AlAs from the Materials Project"]}, "unpaired_electrons": {"+1": 2, "0": null, "-1": 0}, "capture_of_a_carrier": {"check_of_the_relaxation_energy": {"method": "r²SCAN in VASP, on its own structures, corrected for each cell's size", "in_the_first_supercell_at_one_k_point_eV": 0.06, "in_128_atoms_with_four_k_points_eV": 0.09}, "charge_before": 0, "captures": "hole", "zero_phonon_line_eV": 0.95, "relaxation_energy_eV": 0.06, "mean_phonon_energy_meV": null, "huang_rhys_factor": null, "classical_barrier_to_nonradiative_capture_eV": null, "emission_peak_if_radiative_eV": 0.89, "emission_width_at_300_K_eV": 0.13}}, "bader_charges": {"method": "Bader's partition of r²SCAN's density in our DFT code, on VASP's structures and spins, in units of e. They are usually much smaller than formal charges.", "by_the_cell's_charge": {"+1": {"guest": 0.99, "atom_that_it_replaces": 2.1, "nearest_neighbours": [{"element": "As", "count": 4, "mean_charge": -0.76, "in_the_perfect_crystal": -1.11}]}, "0": {"guest": 0.87, "atom_that_it_replaces": 2.1, "nearest_neighbours": [{"element": "As", "count": 4, "mean_charge": -0.77, "in_the_perfect_crystal": -1.11}]}, "−1": {"guest": 0.76, "atom_that_it_replaces": 2.1, "nearest_neighbours": [{"element": "As", "count": 4, "mean_charge": -0.76, "in_the_perfect_crystal": -1.11}]}}}, "second_code": {"method": "Our DFT code repeated the stable states in r²SCAN as single points on VASP's structures and spins, with its own PAW files and its own energies of the elements. It then searched each for a lower electronic state, with the spin free and the atoms held. The structures, the band edges, any change in a larger supercell and any hydrogen-like estimate are taken from the first calculation, so those aren't checked.", "levels_above_valence_band": {"(+1/0)": {"VASP_eV": 0.95, "dft_eV": 0.97, "difference_as_percent_of_the_gap": 1.5}, "(0/−1)": {"VASP_eV": 1.3, "dft_eV": 1.32, "difference_as_percent_of_the_gap": 1.5}}, "formation_energy_from_the_elements_in_mid_gap": {"VASP_eV": 3.77, "dft_eV": 3.71, "difference_as_percent": -1.6}, "search_by_charge": {"+1": "It found no state more than 0.05 eV lower.", "0": "It found no state more than 0.05 eV lower.", "−1": "It found no state more than 0.05 eV lower."}}, "g0w0": {"method": "Our DFT code ran G₀W₀ from r²SCAN, without spin–orbit coupling, on the host's own cell, with a k-mesh of 2×2×2, and on the defect's closed shells, with the supercell's 64 sites and one k-point. A closed shell's quasiparticle gives the level with the atoms held, and our own code corrects that for the cell's size, taking its charge as a point. VASP's energy of the relaxation that follows is added where an electron leaves, and subtracted where one arrives. A level that takes several electrons at once is the mean of its steps. These levels weren't converged in the cell's size or checked against measurements, and a d or f level can depend strongly on the functional from which G₀W₀ starts.", "host's_gap_eV": 1.55, "levels": {"(0/−1)": {"r²SCAN's_level_as_percent_of_HSE06's_gap": 88, "G₀W₀'s_level_above_its_valence_band_eV": 1.43, "as_percent_of_its_gap": 92, "steps": [{"from_charge": -1, "to_charge": 0, "G₀W₀'s_level_with_the_atoms_held_eV": 1.36, "r²SCAN's_relaxation_energy_eV": 0.05, "change_in_a_larger_supercell_eV": 0.01}]}}}}, "HSE06": {"method": {"name": "HSE06 supercell at one k-point, with the atoms relaxed from where r²SCAN left them after a search in PBEsol, and also from where the other hybrid did, and corrected for its size, with r²SCAN's changes of energy in a larger supercell of 128 atoms at four k-points", "program": "Our DFT code, after the semilocal runs in VASP 6.6.1, with our own scripts for the search, the relaxations and the size correction", "known_error": "As it's run here, against 33 measured levels of 4d and 5d metals on a site (21 in Si or Ge), this method was 0.12 eV off on average, or 10% of the gap (32% at worst), and mostly too high, where guessing mid-gap is 26% off. Any that it didn't find in the gap (6) count as at its edge. That passed our mark. The tests of the method as it's run here weren't blind: the calculation, and our rules for which values count, were refined after results on those cases had been seen, though nothing was fitted to them."}, "values": {"host_band_gap_eV": 1.48, "stable_charges": [1, 0, -1], "transition_levels": [{"charges": "+1/0", "above_valence_band_eV": 0.96, "below_conduction_band_eV": 0.53}, {"charges": "0/-1", "above_valence_band_eV": 1.39, "below_conduction_band_eV": 0.09}], "capture_of_a_carrier": {"check_of_the_relaxation_energy": {"method": "r²SCAN in VASP, on its own structures, corrected for each cell's size", "in_the_first_supercell_at_one_k_point_eV": 0.06, "in_128_atoms_with_four_k_points_eV": 0.09}, "charge_before": 0, "captures": "hole", "zero_phonon_line_eV": 0.96, "relaxation_energy_eV": 0.08, "mean_phonon_energy_meV": null, "huang_rhys_factor": null, "classical_barrier_to_nonradiative_capture_eV": null, "emission_peak_if_radiative_eV": 0.88, "emission_width_at_300_K_eV": 0.15}}}, "DD-RSH-CAM": {"method": {"name": "DD-RSH-CAM supercell at one k-point, with the atoms relaxed from where r²SCAN left them after a search in PBEsol, and corrected for its size, with r²SCAN's changes of energy in a larger supercell of 128 atoms at four k-points", "program": "Our DFT code, after the semilocal runs in VASP 6.6.1, with our own scripts for the search, the relaxations and the size correction", "known_error": "As it's run here, against 31 measured levels of 4d and 5d metals on a site (21 in Si or Ge), this method was 0.17 eV off on average, or 13% of the gap (32% at worst), and mostly too high, where guessing mid-gap is 25% off. Any that it didn't find in the gap (6) count as at its edge. That passed our mark. It gave no value for 2 more. The tests of the method as it's run here weren't blind: the calculation, and our rules for which values count, were refined after results on those cases had been seen, though nothing was fitted to them."}, "values": {"host_band_gap_eV": 1.71, "stable_charges": [1, 0, -1], "transition_levels": [{"charges": "+1/0", "above_valence_band_eV": 0.95, "below_conduction_band_eV": 0.76}, {"charges": "0/-1", "above_valence_band_eV": 1.49, "below_conduction_band_eV": 0.22}], "capture_of_a_carrier": {"charge_before": 0, "captures": "hole", "zero_phonon_line_eV": 0.95, "relaxation_energy_eV": 0.18, "mean_phonon_energy_meV": 22, "huang_rhys_factor": 8.3, "classical_barrier_to_nonradiative_capture_eV": 0.83, "emission_peak_if_radiative_eV": 0.77, "emission_width_at_300_K_eV": 0.23}}}}, "formation_energy_from_the_elements_in_mid_gap": {"about": "The guest comes from its element at 0 K, and any atom that it replaces returns to its own, so no compound limits their chemical potentials. The Fermi level is in the middle of HSE06's gap, and each method has its own lowest charge there. The elements have r²SCAN's structures and magnetic orders in each method, but for weak moments and moves worth under 0.05 eV, and any change that r²SCAN found in a larger supercell is added in each. Unless it's noted otherwise, the r²SCAN and rev-vdW-DF2 values are VASP's, shifted by our DFT code's difference from it on single points in r²SCAN. The HSE06 value comes from the same code and supercells as its levels, with no dispersion forces. The rev-vdW-DF2 value comes from single points in VASP on r²SCAN's structures and spins, at each charge within 0.5 eV of the lowest in r²SCAN. HSE06's and rev-vdW-DF2's formation energies haven't been checked against measurements. HSE06's value rests on elemental W, and a hybrid is poorly suited to a metal with partly filled d bands.", "r²SCAN": {"program": "VASP, shifted towards our DFT code", "charge": 1, "energy_eV": 3.71}, "HSE06": {"program": "our DFT code", "charge": 1, "energy_eV": 3.89, "by_charge_with_fermi_level_at_valence_band_top_eV": {"+1": 3.15, "0": 4.1, "−1": 5.5}}, "rev-vdW-DF2": {"program": "VASP, shifted towards our DFT code", "charge": 1, "energy_eV": 3.87}, "agreement": {"on_the_sign": "they agree", "spread_eV": 0.18, "spread_as_percent_of_the_mean_size": 5}}, "explaining_quantities": {"about": "These are for the first supercell, and the charges that came out stable, except those whose energy is only an estimate. Each functional relaxes from the last one's structure, and stops once it's predicted to gain under 8 meV more (16 in r²SCAN, after its first step), so distances may be a few hundredths of an Å off its own minimum, or still the last one's. One k-point can split bonds that should be equal, by as much as 6% for a soft centre in a narrow gap, and so a splitting of that size doesn't show a real distortion. A guest's move off its site may be false too. Orbitals are Kohn–Sham ones at the supercell's one k-point, which misses the band edges, and count from that functional's own valence-band top with no correction for the cell's charge, so they aren't transition levels. The nearest atoms needn't all be bonded.", "host_band_edges_on_r²SCAN's_structure_with_the_mean_potentials_aligned": {"r²SCAN": {"valence_band_top_eV": 0.0, "conduction_band_bottom_eV": 1.06}, "HSE06": {"valence_band_top_eV": -0.17, "conduction_band_bottom_eV": 1.31}}, "host_static_permittivity_in_r²SCAN_principal_values": [13.1, 13.1, 13.1], "r²SCAN": {"moments_and_shares": "within VASP's atomic spheres", "nearest_atoms_of_the_replaced_atom_Å": {"As": [2.45, 2.45, 2.45, 2.45]}, "by_charge": {"+1": {"nearest_atoms_Å": {"As": [2.46, 2.46, 2.46, 2.46]}, "guest_off_its_site_Å": 0.03, "largest_move_of_a_host_atom_Å": 0.04, "the_cell's_moment_μB": 2, "moment_on_the_guest_μB": 1.56, "highest_filled_orbital": {"eV": -0.21, "percent_on_the_guest": 30}, "lowest_empty_orbital": {"eV": 1.04, "percent_on_the_guest": 50}}, "0": {"is_settled": false, "nearest_atoms_Å": {"As": [2.44, 2.44, 2.45, 2.46]}, "guest_off_its_site_Å": 0.03, "largest_move_of_a_host_atom_Å": 0.03, "the_cell's_moment_μB": 1, "moment_on_the_guest_μB": 0.8, "highest_filled_orbital": {"eV": 0.8, "percent_on_the_guest": 68}, "lowest_empty_orbital": {"eV": 1.17, "percent_on_the_guest": 66}}, "-1": {"nearest_atoms_Å": {"As": [2.42, 2.42, 2.42, 2.45]}, "guest_off_its_site_Å": 0.01, "largest_move_of_a_host_atom_Å": 0.04, "the_cell's_moment_μB": 0, "highest_filled_orbital": {"eV": 0.9, "percent_on_the_guest": 67}, "lowest_empty_orbital": {"eV": 1.49, "percent_on_the_guest": 18}}}}, "HSE06": {"moments_and_shares": "Hirshfeld's and Voronoi's, in our DFT code", "nearest_atoms_of_the_replaced_atom_Å": {"As": [2.45, 2.45, 2.45, 2.45]}, "by_charge": {"+1": {"no_atom_moved_in_this_functional": true, "nearest_atoms_Å": {"As": [2.46, 2.46, 2.46, 2.46]}, "guest_off_its_site_Å": 0.03, "largest_move_of_a_host_atom_Å": 0.04, "the_cell's_moment_μB": 2, "moment_on_the_guest_μB": 1.55, "highest_filled_orbital": {"eV": -0.28, "percent_on_the_guest": 11}, "lowest_empty_orbital": {"eV": 1.39, "percent_on_the_guest": 35}}, "0": {"nearest_atoms_Å": {"As": [2.44, 2.45, 2.45, 2.45]}, "guest_off_its_site_Å": 0.01, "largest_move_of_a_host_atom_Å": 0.03, "the_cell's_moment_μB": 1, "moment_on_the_guest_μB": 0.77, "highest_filled_orbital": {"eV": 0.66, "percent_on_the_guest": 50}, "lowest_empty_orbital": {"eV": 1.66, "percent_on_the_guest": 42}}, "-1": {"nearest_atoms_Å": {"As": [2.42, 2.42, 2.42, 2.44]}, "guest_off_its_site_Å": 0.02, "largest_move_of_a_host_atom_Å": 0.04, "the_cell's_moment_μB": 0, "highest_filled_orbital": {"eV": 0.86, "percent_on_the_guest": 49}, "lowest_empty_orbital": {"eV": 1.9, "percent_on_the_guest": 13}}}}, "DD-RSH-CAM": {"moments_and_shares": "Hirshfeld's and Voronoi's, in our DFT code", "nearest_atoms_of_the_replaced_atom_Å": {"As": [2.44, 2.44, 2.44, 2.44]}, "by_charge": {"+1": {"no_atom_moved_in_this_functional": true, "nearest_atoms_Å": {"As": [2.45, 2.45, 2.45, 2.45]}, "guest_off_its_site_Å": 0.03, "largest_move_of_a_host_atom_Å": 0.04, "the_cell's_moment_μB": 2, "moment_on_the_guest_μB": 1.58, "highest_filled_orbital": {"eV": -0.3, "percent_on_the_guest": 8}, "lowest_empty_orbital": {"eV": 1.44, "percent_on_the_guest": 34}}, "0": {"nearest_atoms_Å": {"As": [2.48, 2.48, 2.48, 2.49]}, "guest_off_its_site_Å": 0.1, "largest_move_of_a_host_atom_Å": 0.15, "the_cell's_moment_μB": 3, "moment_on_the_guest_μB": 2.14, "highest_filled_orbital": {"eV": 0.68, "percent_on_the_guest": 36}, "lowest_empty_orbital": {"eV": 1.9, "percent_on_the_guest": 34}}, "-1": {"nearest_atoms_Å": {"As": [2.42, 2.42, 2.42, 2.44]}, "guest_off_its_site_Å": 0.02, "largest_move_of_a_host_atom_Å": 0.04, "the_cell's_moment_μB": 0, "highest_filled_orbital": {"eV": 0.82, "percent_on_the_guest": 49}, "lowest_empty_orbital": {"eV": 2.0, "percent_on_the_guest": 16}}}}}, "structure": {"host": {"relaxed_in": "r²SCAN", "relaxed_by": "our DFT code", "cell": {"a": 11.34}, "sites": [["Ga", "4a", 0, 0, 0], ["Ga", "24g", 0.0002, 0.25, 0.25], ["Al", "4b", 0.5, 0.5, 0.5], ["As", "16e", 0.3751, 0.3751, 0.3751], ["As", "16e", 0.875, 0.875, 0.875]], "starting_structure": "an ordered model of a disordered alloy, made by putting other elements into a structure from the Materials Project or the Crystallography Open Database and relaxing it with the learned potential PET-OMat"}, "defect_in_r²SCAN": {"supercell_vectors_Å": [[0.0, 11.34, 0.0], [-11.34, 0.0, 0.0], [0.0, 0.0, 11.34]], "the_16_nearest_atoms_from_the_guest_by_charge_Å": {"+1": [["As", 1.42, 1.42, -1.42], ["As", -1.4, -1.4, -1.46], ["As", -1.4, 1.46, 1.4], ["As", 1.46, -1.4, 1.4], ["Ga", -2.83, -2.83, 0.0], ["Ga", 0.01, -2.83, 2.84], ["Ga", -2.83, 0.01, 2.83], ["Ga", -2.83, 0.05, -2.88], ["Ga", 0.06, -2.83, -2.88], ["Ga", 2.88, -2.83, -0.05], ["Ga", -2.83, 2.88, -0.05], ["Ga", 0.06, 2.88, 2.83], ["Ga", 2.88, 0.05, 2.83], ["Ga", 0.01, 2.88, -2.87], ["Ga", 2.88, 0.01, -2.87], ["Ga", 2.87, 2.88, 0.0]], "0, not settled": [["As", -1.39, -1.43, -1.42], ["As", -1.37, 1.43, 1.43], ["As", 1.44, -1.39, 1.41], ["As", 1.43, 1.42, -1.4], ["Ga", -2.82, 0.02, -2.83], ["Ga", -2.82, 2.85, 0.01], ["Ga", -2.83, -2.84, 0.0], ["Ga", -2.82, 0.01, 2.85], ["Ga", 0.01, -2.83, 2.84], ["Ga", 0.05, -2.84, -2.85], ["Ga", 0.02, 2.86, -2.84], ["Ga", 2.87, -2.83, 0.01], ["Ga", 2.88, 0.01, -2.83], ["Ga", 0.05, 2.86, 2.85], ["Ga", 2.87, 0.02, 2.84], ["Ga", 2.87, 2.85, 0.0]], "-1": [["As", -1.4, 1.39, 1.4], ["As", -1.4, -1.4, -1.39], ["As", 1.39, -1.4, 1.4], ["As", 1.42, 1.41, -1.41], ["Ga", -0.01, 2.83, 2.84], ["Ga", -2.84, 2.83, 0.01], ["Ga", -2.84, -0.02, -2.83], ["Ga", 2.83, -0.02, 2.84], ["Ga", -0.01, -2.84, -2.83], ["Ga", 2.83, -2.84, 0.01], ["Ga", 0.01, -2.84, 2.84], ["Ga", -2.84, -2.84, 0.0], ["Ga", 0.01, 2.84, -2.84], ["Ga", -2.84, 0.0, 2.84], ["Ga", 2.84, 2.84, 0.0], ["Ga", 2.84, 0.0, -2.84]]}}}, "notes": {"on all the methods": ["Charges from +3 to −3 were calculated, in a supercell of 64 atoms whose images lie 11.3 Å apart. There, at one mean-value k-point, away from Γ, VASP relaxed 41 defect structures with PBEsol, and then, with r²SCAN, the best at each charge that the defect held. A relaxation stops, often at its first step in the second functional, once it is predicted to gain under 4 meV more in the first or 8 meV in the second (16 after its first step), and that gain is counted. One that runs out of steps may have up to 50 meV left. The size correction (after Kumagai and Oba) uses a static permittivity of 13.1. Of the structures in PBEsol, 16 began from random distortions, at charges of +2, +1, 0 and −1. Where PBEsol left other forms near the best there, the lowest few were relaxed in r²SCAN too. That stage found no clearly lower state that is counted.", "Only the nearest neighbours are listed, so longer bonds may be left out.", "Every value leaves out spin–orbit coupling, which in r²SCAN narrows the host's gap by 0.10 eV (10%). It is strong in the 5d shell of W, so any level or spin that involves that shell is less sure.", "The host was relaxed with its symmetry kept. On a coarser k-mesh that both codes took, VASP's gap with the supercell's PAW files differs from our DFT code's in HSE06 by −0.015 eV (−1.0%), and in DD-RSH-CAM by −0.066 eV (−3.8%). The conduction-band bottom is set by our DFT code's gap, so depths below it from VASP's cells would change by as much against VASP's own.", "DD-RSH-CAM's share of exact exchange comes from the electronic permittivity in r²SCAN, and wasn't made self-consistent. Fitted to the screening in the random-phase approximation on r²SCAN's bands, its inverse range is 1.20 Å⁻¹.", "The search can still miss a lower structure. In 91 settled defects of a random sample, twelve further random starting structures at each charge that they held lowered the least energy at some Fermi level by over 0.1 eV in 11, in r²SCAN's first supercell. The median of those falls was 0.4 eV (17% of the gap), and the largest 1.9 eV. Counting unstable charges too, 27 of 424 states fell by over 0.1 eV. This record's values include no such further random structures.", "To scale any error here, 0.1 eV is 6.7% of this crystal's gap in HSE06. The tests and other runs of ours that the methods' notes cite mostly used earlier builds of the programs."], "on r²SCAN": ["Aligned by the mean electrostatic potential, HSE06's valence-band top lies 0.17 eV below r²SCAN's, and its conduction-band bottom 0.25 eV above r²SCAN's, whose gap is 1.06 eV with the supercell's settings. Unless it is said below, a deep level stays put while those edges move, so its depth changes by that edge's shift.", "With r²SCAN, VASP also relaxed the states that are stable or nearly so in a larger supercell, of 128 atoms whose images lie 16.0 Å apart, and corrected them likewise. That changed their energies by +0.03 eV at +1, +0.01 eV at 0 and +0.02 eV at −1. In that cell they and the perfect crystal were last relaxed with four k-points in place of one, which by itself changed their energies by up to 0.04 eV. One more state was run in that cell, but at a charge of +2, a carrier that was held in the first cell didn't stay localised there by our test, which can be too strict, so its energy is less sure. The results include those changes, while the structures and the relaxation that follows a capture are the first cell's. Any other charge takes the change of the nearest one that was repeated. Counting from the valence-band top, the first cell alone gave (+1/0) at 0.97 eV; (0/−1) at 1.29 eV.", "At a charge of +1, with two unpaired electrons and 80% of the atoms' spin on one W, it has 4 As at 2.46 Å, where Al had 4 As at 2.45 Å. At a charge of 0, with one unpaired electron and 79% of the atoms' spin on one W, it has 4 As at 2.45 Å, where Al had 4 As at 2.45 Å. At a charge of −1, it has 4 As at 2.42 to 2.45 Å, where Al had 4 As at 2.45 Å.", "These energies put the crystal 2 meV per atom above its competing phases of other formulas, which is within the functional's error, so it is taken as level with them, which narrows the chemical potentials' range or fixes them.", "At a charge of 0 the defect can capture a hole from the valence-band top, which frees 0.95 eV. The atoms then move, by 1.1 amu^½ Å in mass-weighted distance, and give 0.06 eV to phonons, so the emission peaks at 0.89 eV. Of that relaxation, 0.02 eV is the correction for the cell's size, mostly for the ions' polarisation beyond it. The motion and its forces are only those within the cell. They relax too little within the cell for the phonons' energy to be told from noise, but by a classical estimate the band is 0.13 eV wide at half its height at 300 K. As it came, that energy is 26 meV, for a Huang–Rhys factor of 2.2, which is only for information. The two states' parabolas cross 3.5 eV up, which is the classical barrier to capture without light. Any error in HSE06's gap passes into these energies. This isn't the light of a transition within W's own d or f shells, which wasn't calculated. With so little relaxation the barrier can't be told from noise either. In our tests of an earlier version of this method in GaN, emission peaks were 0.15 to 0.9 eV too low, or 4 to 26% of its gap.", "Where W has a partly filled d or f shell, its levels are less sure, since r²SCAN misplaces such a shell. The spin isn't settled, since in the first supercell, with three unpaired electrons the charge of 0 lies only about 0.02 eV higher than with one.", "With the Fermi level at the valence-band top, the formation energy is 8.47 eV at a charge of −3. By these runs that charge is never stable, and in a larger cell the defect may not keep it.", "At a charge of −2, where it isn't stable, the last carriers may be the band's own, which only so small a cell holds near the defect. The level (0/−1) lies inside r²SCAN's own conduction band, and would leave the gap if it moved with that edge to HSE06's.", "The chemical potentials rest on energies at 0 K in r²SCAN, by our DFT code, of the elements, the host and any competing phases, each relaxed within its symmetry and searched for lower magnetic states in small cells. Those phases were picked from lists of known and predicted crystals by earlier calculations and learned potentials' estimates, so one may have been missed. Unmeasured cells that seem to be only the host with a little of the guest weren't counted."], "on HSE06": ["Our DFT code then relaxed the perfect cell and ten of the defect's structures in HSE06, on the same lattice. The perfect cell's atoms hardly moved. The valence-band top and the gap of 1.48 eV are HSE06's by our DFT code for the crystal's own cell, whose atoms were relaxed likewise, but on a k-mesh and with its symmetry kept. That hardly changed the gap.", "At each structure's end our DFT code searched for a lower electronic state, with the net spin free. The atoms were held in that search, so it can miss a state that is lower only once they have moved. For the states that count it found none more than 0.03 eV lower.", "At a charge of 0 the defect was also relaxed from the structure and spin that it has in DD-RSH-CAM, which gave no clearly lower state that it holds tightly.", "With r²SCAN, VASP also relaxed the states that are stable or nearly so in a larger supercell, of 128 atoms whose images lie 16.0 Å apart, and corrected them likewise. That changed their energies by +0.03 eV at +1, +0.01 eV at 0 and +0.02 eV at −1. In that cell they and the perfect crystal were last relaxed with four k-points in place of one, which by itself changed their energies by up to 0.04 eV. One more state was run in that cell, but at a charge of +2, a carrier that was held in the first cell didn't stay localised there by our test, which can be too strict, so its energy is less sure. HSE06 wasn't run in that cell, and its energies at those charges are given the same changes. Any other charge takes the change of the nearest one that was repeated.", "As the Fermi level rises through the gap, the defect's charge goes from +1 to 0, then −1. (+1/0) lies 0.96 eV above the valence-band top and 0.53 eV below the conduction-band bottom. (0/−1) lies 1.39 eV above the valence-band top and 0.09 eV below the conduction-band bottom.", "Counting from the valence-band top, the study from r²SCAN's energies, in the same gap, has (+1/0) at 0.95 eV; (0/−1) at 1.30 eV.", "At a charge of +1, with two unpaired electrons and 77% of the atoms' spin on one W, it has 4 As at 2.46 Å, where Al had 4 As at 2.45 Å. At a charge of 0, with one unpaired electron and 75% of the atoms' spin on one W, it has 4 As at 2.45 Å, where Al had 4 As at 2.45 Å. At a charge of −1, it has 4 As at 2.43 Å, where Al had 4 As at 2.45 Å.", "The defect's own relaxation in HSE06 gained 0.01 eV at +3, 0.01 eV at +2, 0.00 eV at +1, 0.00 eV at 0, 0.01 eV at −1, 0.01 eV at −2 and 0.02 eV at −3.", "At a charge of 0 the defect can capture a hole from the valence-band top, which frees 0.96 eV. The atoms then move, by 1.3 amu^½ Å in mass-weighted distance, and give 0.08 eV to phonons, so the emission peaks at 0.88 eV. They relax too little within the cell for the phonons' energy to be told from noise, but by a classical estimate the band is 0.15 eV wide at half its height at 300 K. As it came, that energy is 24 meV, for a Huang–Rhys factor of 3.2, which is only for information. The two states' parabolas cross 2.5 eV up, which is the classical barrier to capture without light. Any error in HSE06's gap passes into these energies. This isn't the light of a transition within W's own d or f shells, which wasn't calculated. With so little relaxation the barrier can't be told from noise either. This hybrid's light, as it's calculated here, wasn't checked against measurement.", "Where W has a partly filled d or f shell, its levels are less sure, since its starting structures and spins come from semilocal functionals, and a hybrid too can misplace such a shell.", "The level (0/−1) lies so near the conduction-band bottom that the charge −1 may not be stable."], "on DD-RSH-CAM": ["Our DFT code then relaxed the perfect cell and nine of the defect's structures in DD-RSH-CAM, on the same lattice. The perfect cell's atoms moved by up to 0.01 Å, which gained 0.00 eV, and the defect's structures were given the same moves beforehand. The valence-band top and the gap of 1.71 eV are DD-RSH-CAM's by our DFT code for the crystal's own cell, whose atoms were relaxed likewise, but on a k-mesh and with its symmetry kept. That hardly changed the gap. DD-RSH-CAM's share of exact exchange falls from 100% at short range to 9% at long range, which is the inverse of the crystal's electronic permittivity, and is half way between at 0.4 Å.", "At each structure's end our DFT code searched for a lower electronic state, with the net spin free. The atoms were held in that search, so it can miss a state that is lower only once they have moved. For the states that count it found none more than 0.03 eV lower.", "With r²SCAN, VASP also relaxed the states that are stable or nearly so in a larger supercell, of 128 atoms whose images lie 16.0 Å apart, and corrected them likewise. That changed their energies by +0.03 eV at +1, +0.01 eV at 0 and +0.02 eV at −1. In that cell they and the perfect crystal were last relaxed with four k-points in place of one, which by itself changed their energies by up to 0.04 eV. One more state was run in that cell, but at a charge of +2, a carrier that was held in the first cell didn't stay localised there by our test, which can be too strict, so its energy is less sure. DD-RSH-CAM wasn't run in that cell, and its energies at those charges are given the same changes. Any other charge takes the change of the nearest one that was repeated.", "As the Fermi level rises through the gap, the defect's charge goes from +1 to 0, then −1. (+1/0) lies 0.95 eV above the valence-band top and 0.76 eV below the conduction-band bottom. (0/−1) lies 1.49 eV above the valence-band top and 0.22 eV below the conduction-band bottom.", "Counting from the valence-band top, the study from r²SCAN's energies, in HSE06's gap of 1.5 eV, has (+1/0) at 0.95 eV; (0/−1) at 1.30 eV. That puts (+1/0) 0.54 eV and (0/−1) 0.18 eV below HSE06's conduction-band bottom.", "At a charge of +1, with two unpaired electrons and 78% of the atoms' spin on one W, it has 4 As at 2.45 Å, where Al had 4 As at 2.44 Å. At a charge of 0, with three unpaired electrons and 71% of the atoms' spin on one W, it has 4 As at 2.48 Å, where Al had 4 As at 2.44 Å. At a charge of −1, it has 4 As at 2.42 Å, where Al had 4 As at 2.44 Å.", "The defect's own relaxation in DD-RSH-CAM gained 0.00 eV at +3, 0.00 eV at +2, 0.00 eV at +1, 0.01 eV at 0, 0.01 eV at −1, 0.01 eV at −2 and 0.04 eV at −3.", "At a charge of 0 the defect can capture a hole from the valence-band top, which frees 0.95 eV. The atoms then move, by 2.8 amu^½ Å in mass-weighted distance, and give 0.18 eV to phonons, so the emission peaks at 0.77 eV. Of that relaxation, 0.02 eV is the correction for the cell's size, mostly for the ions' polarisation beyond it. The motion and its forces are only those within the cell. By the forces that set off that motion, the phonons' mean energy is 22 meV, and so the Huang–Rhys factor is 8.3. That makes the band 0.15 eV wide at half its height in the cold, and 0.23 eV at 300 K. The two states' parabolas cross 0.83 eV up, which is the classical barrier to capture without light. Any error in DD-RSH-CAM's gap passes into these energies. Stiff modes rule the phonons' mean energy, so the Huang–Rhys factor is a lower bound. This isn't the light of a transition within W's own d or f shells, which wasn't calculated. This hybrid's light, as it's calculated here, wasn't checked against measurement. This capture's relaxation rests on one k-point in the first supercell, and has no usable check on more. ", "Where W has a partly filled d or f shell, its levels are less sure, since its starting structures and spins come from semilocal functionals, and a hybrid too can misplace such a shell."]}, "run_times": ["HSE06 single point, with a search for lower states, in our DFT code, 2 runs (64 atoms): 492 to 681 s each on 8 vCPUs (Intel Xeon).", "HSE06 relaxation, with a search for lower states, in our DFT code, 11 runs (64 atoms): 155 to 5,533 s each on 8 vCPUs (AMD EPYC, Intel Xeon).", "HSE06 band edges of the host in our DFT code, 2 runs (16 atoms): 21 to 26 s each on 16 vCPUs (AMD EPYC).", "HSE06 relaxation of the host's own cell in our DFT code (16 atoms): 37 s on 16 vCPUs (Intel Xeon).", "DD-RSH-CAM single point, with a search for lower states, in our DFT code, 2 runs (64 atoms): 971 to 1,086 s each on 8 vCPUs (Intel Xeon).", "DD-RSH-CAM relaxation, with a search for lower states, in our DFT code, 10 runs (64 atoms): 515 to 5,017 s each on 8 vCPUs (AMD EPYC, Intel Xeon).", "DD-RSH-CAM band edges of the host in our DFT code, 2 runs (16 atoms): 25 to 32 s each on 16 vCPUs (AMD EPYC).", "DD-RSH-CAM relaxation of the host's own cell in our DFT code (16 atoms): 61 s on 8 vCPUs (AMD EPYC).", "HSE06 single point of a reference in our DFT code, 2 runs (1 atoms): 9 to 14 s each on 8 vCPUs (AMD EPYC).", "r²SCAN single point, with a search for lower states, in our DFT code, 4 runs (64 atoms): 52 to 412 s each on 8 vCPUs (AMD EPYC).", "r²SCAN single point of a reference in our DFT code, 2 runs (1 atoms): 2 to 4 s each on 8 vCPUs (AMD EPYC).", "G₀W₀ of the host in our DFT code (16 atoms): 36 s on 16 vCPUs (Intel Xeon).", "G₀W₀ of a doped supercell in our DFT code (64 atoms): 230 s on 16 vCPUs (Intel Xeon)."]}